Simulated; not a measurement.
{"formula": "RbLiTiCl6", "space_group": "P312", "property": "electric field gradients and quadrupole couplings", "method": {"name": "r²SCAN+rVV10", "program": "dft", "known_error": "In our tests on 74 crystals, 83 quadrupole couplings of various elements lay typically 10% from the measured ones, and within 25% four times in five, though small ones can be far off."}, "notes": ["The gradients are for atoms at rest. Vzz is the tensor's principal value of largest size. A coupling is the size of eQVzz/h, for the isotope's tabulated quadrupole moment Q (Stone, IAEA, INDC(NDS)-0833, 2021).", "The remaining notes are on the crystal's structure and ground state.", "The gap of a halide in r²SCAN+rVV10 is typically 25 to 35% too narrow, by our tests."], "structure": {"cell": {"a": 6.344, "c": 7.193}, "sites": [["Rb", "1a", 0, 0, 0], ["Li", "1d", "1/3", "2/3", 0.5], ["Ti", "1f", "2/3", "1/3", 0.5], ["Cl", "6l", 0.3778, 0.0203, 0.6893]], "relaxed_in": "r²SCAN+rVV10", "starting_structure": "a calculated one from the Alexandria database"}, "values": {"sites": {"Rb": {"Vzz_1e21_V_per_m2": -3.38, "asymmetry": 0.0, "isotope": "87Rb", "quadrupole_coupling_size_MHz": 10.9, "highest_NQR_line_MHz": 5.46}, "Li": {"Vzz_1e21_V_per_m2": 0.0}, "Ti": {"Vzz_1e21_V_per_m2": -0.25, "asymmetry": 0.0, "isotope": "49Ti", "quadrupole_coupling_size_MHz": 1.47, "highest_NQR_line_MHz": 0.314}, "Cl": {"Vzz_1e21_V_per_m2": 8.61, "asymmetry": 0.06, "Vzz_axis": "towards a neighbouring Ti", "isotope": "35Cl", "quadrupole_coupling_size_MHz": 17.0, "highest_NQR_line_MHz": 8.51}}}, "ground_state": {"method": "r²SCAN+rVV10", "program": "dft", "energy_above_hull_meV_per_atom": 46, "magnetic_order": "none"}, "notes_on_the_results": {"notes": ["Among the atoms of Cl, Vzz lies along 6 different directions.", "By Löwdin's projections, Cl's p orbital along the axis of Vzz holds 1.73 electrons, and the two across it 1.89 each on average. These counts move charge from anions to cations, so they compare only between sites with like neighbours, and to about 0.03 electron. In our tests an imbalance of under 0.2 electron followed the gradient poorly.", "At Li, Vzz is under 0.005 in size, and is counted as zero."]}, "run_times": {"this_property": ["r²SCAN+rVV10 single point with electric field gradients (9 atoms, 192 k-points): 29 s on 4 vCPUs (Intel Xeon).", "r²SCAN+rVV10 single point (9 atoms, 192 k-points): 31 s on 4 vCPUs (Intel Xeon).", "Together these used 4.0 vCPU-minutes."]}}